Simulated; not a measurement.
{"formula": "V4Re", "space_group": "R-3m", "property": "electric field gradients and quadrupole couplings", "method": {"name": "r²SCAN", "program": "dft", "known_error": "In our tests on 74 crystals, 83 quadrupole couplings of various elements lay typically 10% from the measured ones, and within 25% four times in five, though small ones can be far off."}, "notes": ["The gradients are for atoms at rest. Vzz is the tensor's principal value of largest size. A coupling is the size of eQVzz/h, for the isotope's tabulated quadrupole moment Q (Stone, IAEA, INDC(NDS)-0833, 2021). A site's number counts its element's sites in the structure's order. The gradients are calculated with harder PAW data than usual, which can change the gradients at elements other than Re by about a tenth.", "Spin–orbit coupling is left out, which can move the gradients at and beside Re. In our tests it moved some heavy elements' by next to nothing, and Bi's in Bi₂Se₃ by over half."], "caution": "Some of these results are doubtful; see the notes after them.", "structure": {"cell": {"a": 4.206, "c": 13.153}, "sites": [["V", "6c", 0, 0, 0.1965], ["V", "6c", 0, 0, 0.3995], ["Re", "3a", 0, 0, 0]], "relaxed_in": "r²SCAN", "starting_structure": "a calculated one from the Alexandria database"}, "values": {"sites": {"V1": {"Vzz_1e21_V_per_m2": -0.61, "asymmetry": 0.0, "isotope": "51V", "quadrupole_coupling_size_MHz": 0.77, "highest_NQR_line_MHz": 0.165}, "V2": {"Vzz_1e21_V_per_m2": 0.83, "asymmetry": 0.0, "isotope": "51V", "quadrupole_coupling_size_MHz": 1.04, "highest_NQR_line_MHz": 0.223}, "Re": {"Vzz_1e21_V_per_m2": -3.29, "asymmetry": 0.0, "Vzz_axis": "along c (towards a neighbouring V)", "isotope": "187Re", "quadrupole_coupling_size_MHz": 154, "highest_NQR_line_MHz": 46.3}}}, "ground_state": {"method": "r²SCAN", "program": "dft", "energy_above_hull_meV_per_atom": 0, "magnetic_order": "none"}, "notes_on_the_results": {"notes": ["At Re, a coarser mesh of k-points changes the gradient by 5%.", "By Löwdin's projections, Re's d orbitals hold 6.15 electrons, and dxy + dx²−y² − (dxz + dyz)/2 − dz² is 0.00, with z along the axis of Vzz. These counts move charge from anions to cations, so they compare only between sites with like neighbours, and to about 0.03 electron. A positive imbalance makes Vzz more positive, but uneven p orbitals, which aren't counted, often outweigh it.", "At V1 and V2, a coarser mesh of k-points may change the gradient by up to a quarter, or by 0.04 × 10²¹ V/m² where it is small."]}, "run_times": {"this_property": ["r²SCAN single point with electric field gradients (5 atoms, 6,400 k-points, 800 eV cutoff): 27 s on 16 vCPUs (Intel Xeon).", "r²SCAN single point with electric field gradients (5 atoms, 2,700 k-points, 800 eV cutoff): 38 s on 4 vCPUs (Intel Xeon).", "r²SCAN single point (5 atoms, 1,600 k-points): 22 s on 4 vCPUs (Intel Xeon).", "Together these used 11 vCPU-minutes."]}}